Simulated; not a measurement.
{"formula": "BaCa2MgSe4", "space_group": "Cmcm", "property": "orbital make-up of the electronic states", "method": {"name": "r²SCAN+rVV10, with Löwdin's projections of the states", "program": "our DFT code", "known_error": "In our tests on 61 crystals, our DFT code and VASP agreed within 0.05 eV on a centre and 1 point on a share nine times in ten, but another choice of orbitals often changes a share by 10 to 60% of itself, and typically moves a centre by 0.1 eV, or by 0.3 for an early metal's d and 0.7 for a metal's p."}, "notes": ["Our DFT code projects the states on free atoms' orbitals, made orthogonal by Löwdin's method, and our own script averages over energy, so counts and shares are approximate.", "A shell's centre is the mean energy of the middle 80% of its filled states, over all its element's atoms, and its marks are the means around their 10% and 90% points. Its count includes its share of the bonds, so a formally empty shell has one too.", "Energies are from the valence-band top, and states are counted down to −17 eV. A shell may have gaps between its marks, so its centre is a mean and needn't be a level. Weight in a distant band can pull a mark far out, and the centre too.", "The shares of the highest filled and the lowest empty state are means over any states that are degenerate with them. Those within 0.3 eV can differ, since a flatter band nearby can outweigh that state.", "The rest of the states lies in shells that aren't named, such as most elements' outer s, or in no orbital, as between the atoms. Most metals' empty p shells aren't projected on, so their neighbours' counts and shares take in part of that weight.", "The empty d shells of Ba and Ca are projected on for the shares, and not for the counts.", "The d shells of Ba and Ca are wide enough to take in part of the neighbours' states, so their weight in the filled states can be too high.", "These states are calculated without spin–orbit coupling, which would split Ba 5p and Se 4p.", "The remaining notes are on the crystal's structure and ground state.", "The gap in r²SCAN+rVV10 is typically 20 to 30% too narrow, by our tests."], "values": {"filled_shells": {"Ba 5p": {"electrons_per_atom": 6.0, "centre_eV": -12.53, "lower_mark_eV": -13.1, "upper_mark_eV": -11.5}, "Se 4p": {"electrons_per_atom": 5.4, "centre_eV": -1.57, "lower_mark_eV": -3.0, "upper_mark_eV": -0.5}}, "shares_within_0.3_eV_of_the_valence_band_top_percent": {"Se 4p": 92, "Ca 3d": 5, "Ba 5d": 2, "the rest": 2}, "shares_within_0.3_eV_of_the_conduction_band_bottom_percent": {"Ba 5d": 58, "Ca 3d": 26, "Se 4p": 3, "the rest": 13}, "shares_of_the_highest_filled_state_percent": {"Se 4p": 95, "Ca 3d": 4, "the rest": 1}, "shares_of_the_lowest_empty_state_percent": {"Ba 5d": 59, "Ca 3d": 28, "Se 4p": 1, "the rest": 13}}, "structure": {"cell": {"a": 4.264, "b": 14.36, "c": 14.544}, "sites": [["Ba", "4c", 0, 0.1194, 0.25], ["Ca", "8f", 0, 0.3714, 0.0494], ["Mg", "4c", 0, 0.8474, 0.25], ["Se", "4a", 0, 0, 0], ["Se", "4c", 0, 0.4451, 0.25], ["Se", "8f", 0, 0.2627, 0.6169]], "relaxed_in": "r²SCAN+rVV10", "starting_structure": "a calculated one from the Alexandria database"}, "ground_state": {"method": "r²SCAN+rVV10", "program": "our DFT code", "energy_above_hull_meV_per_atom": 48, "magnetic_order": "none"}, "notes_on_the_results": {"notes": ["The highest energy at which Ba 5p holds most of the states is −12.27 eV, with no empty range between that and the next filled states."]}, "run_times": {"this_property": ["Our DFT code, r²SCAN+rVV10 single point with density of states, 2 runs (16 atoms, 108 k-points, 784-point k-mesh for the density of states): 43 to 83 s each on 16 vCPUs (AMD EPYC).", "Of these, the runs added for the analysis of the shells (methods run: r²SCAN+rVV10) used 11 vCPU-minutes.", "Of these, the runs added for the analysis of the band edges (methods run: r²SCAN+rVV10) used 22 vCPU-minutes.", "A calculation may also rest on runs that weren't added for it."]}}